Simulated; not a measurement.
{"formula": "NbPd14Zn", "space_group": "P4/mmm", "property": "plasma frequency and Fermi velocity", "method": {"name": "r²SCAN", "program": "The DFT code and BoltzTraP2 26.3.1", "known_error": "In our tests on 28 metals, its plasma frequencies missed the measured ones by 13% in the median and were mostly too high, most of all in the magnets Fe and FeSn, at 1.7 and 2.6 times the measured."}, "notes": ["BoltzTraP2 interpolated the bands from 3825 irreducible k-points. The sums over the Fermi surface are at 300 K, without spin–orbit coupling. The plasma frequency is Drude's, unscreened. All electrons are taken to have one mean free path λ, which isn't calculated. Correlations that make electrons heavier are left out."], "values": {"plasma_frequency_eV": 3.8, "rms_fermi_velocity_1e5_m_per_s": 3.06, "resistivity_times_mean_free_path_1e-16_ohm_m2": 13.0, "lowest_plasma_frequency_eV": 3.4, "highest_plasma_frequency_eV": 3.99, "resistivity_times_mean_free_path_along_best_axis_1e-16_ohm_m2": 12.4, "resistivity_times_mean_free_path_along_worst_axis_1e-16_ohm_m2": 14.5}, "structure": {"cell": {"a": 5.56, "c": 7.732}, "sites": [["Nb", "1a", 0, 0, 0], ["Pd", "1b", 0, 0, 0.5], ["Pd", "1d", 0.5, 0.5, 0.5], ["Pd", "2e", 0, 0.5, 0.5], ["Pd", "2f", 0, 0.5, 0], ["Pd", "8r", 0.2491, 0.2491, 0.2434], ["Zn", "1c", 0.5, 0.5, 0]], "relaxed_in": "r²SCAN", "starting_structure": "a calculated one from the Alexandria database"}, "ground_state": {"method": "r²SCAN", "program": "dft", "energy_above_hull_meV_per_atom": 33, "magnetic_order": "none"}, "notes_on_the_results": {"notes": ["The plasma frequency is 3.99 eV in the ab plane and 3.40 along c, with a root mean square of 3.80. On their own k-mesh, these sums have 0.88 states per eV and atom at the Fermi level.", "The resistivity times λ is 12.4 × 10⁻¹⁶ Ω m² in the ab plane and 14.5 along c, with a harmonic mean of 13.0."]}, "run_times": {"this_property": ["r²SCAN single point with band energies, 20 runs (16 atoms, 245 k-points): from 9 s (bands at 100 k-points) to 83 s (bands at 320 k-points) on 16 vCPUs, summing to 13 min.", "BoltzTraP2, band interpolation and Boltzmann transport, 5 runs (16 atoms, 14 bands): from 3 s (40 irreducible k-points) to 17 s (1,404 irreducible k-points) on 4 vCPUs (Intel Xeon), summing to 37 s.", "BoltzTraP2, band interpolation and Boltzmann transport (16 atoms, 14 bands, 3,825 irreducible k-points): 97 s on 32 vCPUs (AMD EPYC).", "Together these used 4.2 vCPU-hours."]}}